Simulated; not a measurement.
{"formula": "SrCa2BiN", "space_group": "P4/mmm", "property": "point defect", "of": {"defect": "O on N's site"}, "method": {"name": "HSE06 supercell at one k-point, with the atoms held where r²SCAN+rVV10 left them after a search in PBEsol, and corrected for its size", "program": "VASP 6.6.1, with our DFT code for the band gap and the permittivities, and pydefect 0.10.1 for the correction"}, "notes": ["Only the nearest neighbours are listed, so longer bonds may be left out.", "A shallow level's depth isn't the hybrid's own, since the model takes its mass and permittivity from the study in r²SCAN.", "The remaining notes are on the crystal's structure and ground state.", "The ground state's two gaps alone don't show whether spin–orbit coupling has inverted the bands.", "Without spin–orbit coupling, the gap in r²SCAN+rVV10 of a compound of Pb, Bi or Po can be far wider than the real one, as it is in PbTe and Bi₂Te₃.", "With spin–orbit coupling a gap in r²SCAN+rVV10 is usually too narrow, unless the bands are inverted, so it needn't be nearer the real one than the gap without."], "caution": "Some of these results are doubtful; see the notes after them.", "values": {"host_band_gap_eV": 0.83, "stable_charges": [1, 0], "transition_levels": [{"charges": "+1/0", "above_valence_band_eV": 0.83, "below_conduction_band_eV": 0.0, "kind": "shallow donor"}]}, "structure": {"cell": {"a": 4.905, "c": 5.155}, "sites": [["Sr", "1a", 0, 0, 0], ["Ca", "2e", 0, 0.5, 0.5], ["Bi", "1c", 0.5, 0.5, 0], ["N", "1b", 0, 0, 0.5]], "relaxed_in": "r²SCAN+rVV10", "starting_structure": "a calculated one from the Alexandria database"}, "ground_state": {"method": "r²SCAN+rVV10", "program": "our DFT code", "energy_above_hull_meV_per_atom": 20, "magnetic_order": "none"}, "notes_on_the_results": {"notes": ["Charges from +1 to −1 were calculated, in a supercell of 50 atoms whose images lie 11.1 Å apart. There, at one mean-value k-point, away from Γ, VASP relaxed ten defect structures with PBEsol, and then, with r²SCAN+rVV10, the best at each charge that the defect held. A relaxation stops, often at its first step in the second functional, once it is predicted to gain under 4 meV more in the first or 8 meV in the second, and that gain is counted. One that runs out of steps may have up to 50 meV left. The size correction (after Kumagai and Oba) uses a static permittivity of 24 to 31 by axis, from our DFT code's perturbation theory with r²SCAN. That functional gives this crystal a direct gap of only 0.51 eV, so the permittivity is a rough one, from a coarse k-mesh that avoids the points of high symmetry.", "VASP then ran HSE06 on two of the defect's structures and on the perfect cell, with the atoms held. Those are the states that were stable in r²SCAN or might become so, and the hybrid hasn't tested any other charge. The valence-band top is the perfect cell's highest level, moved by r²SCAN's step from its k-point to the true top, and the gap of 0.8 eV is HSE06's by our DFT code. These values leave out spin–orbit coupling, which narrows the ground state's gap by 0.30 eV.", "As the Fermi level rises through the gap, the defect's charge goes from +1 to 0. (+1/0) is shallow: no deeper state of its electron was found, and a hydrogen-like model with a calculated band mass of 0.23 free-electron masses binds it by under 0.01 eV. No negative state was found to be stable in the gap.", "Counting from the valence-band top, the study from r²SCAN+rVV10's energies, in the same gap, has (+1/0) shallow, under 0.01 eV from the conduction-band bottom by a hydrogen-like model.", "At a charge of +1, it has 4 Ca at 2.49 to 2.54 Å and 2 Sr at 2.60 Å, where N had 4 Ca at 2.45 Å and 2 Sr at 2.58 Å.", "In HSE06 some of the charge is in a band at a charge of 0, so that state is left out.", "At a charge of −1 the extra electrons spread widely from each of the search's usual starting structures that settled in PBEsol, whose conduction band lies too low. So four distorted starting structures were relaxed again at a k-point where that band lies 0.53 eV higher. None gave a settled structure with those electrons localised in the gap. A DX centre isn't ruled out.", "These further numbers aren't settled. A state at a charge of 0 isn't counted, since some of the charge is in a band. If it is counted, then by HSE06's own states, at +1 and 0, (+1/0) lies 0.28 eV inside the conduction band. The energy of so spread an electron depends on the cell. At its one k-point, the perfect crystal's lowest empty level lies 0.50 eV above the conduction-band bottom, and the electron gains up to 0.11 eV by exchange with itself."], "on_the_method": {"known_error": "Twenty donors' levels were 0.13 eV from measured ones on average, but the eight deeper than 0.1 eV were 0.3 off and the worst 1.2."}}, "run_times": {"this_property": ["Our DFT code, r²SCAN single point, 2 runs (5 atoms): 6 s (5×5×5 k-mesh) and 8 s (320 k-points) on 4 vCPUs (AMD EPYC).", "Our DFT code, r²SCAN single point with band energies, 2 runs (5 atoms, 192 k-points): 6 s (bands at 3 k-points) and 10 s (bands at 113 k-points) on 4 vCPUs (AMD EPYC).", "Our DFT code, HSE06 single point (5 atoms, 128 k-points): 16 s on 16 vCPUs (Intel Xeon).", "Our DFT code, r²SCAN single point with band energies (5 atoms, 216 k-points, bands at 4 k-points): 5 s on 4 vCPUs (Intel Xeon).", "Our DFT code, r²SCAN DFPT permittivity and Born charges with their ground state (5 atoms, 5×5×5 k-mesh): 3.0 min on 4 vCPUs (Intel Xeon).", "Our DFT code, r²SCAN DFPT Γ-point phonons with their ground state (5 atoms, 5×5×5 k-mesh): 9.0 min on 4 vCPUs (Intel Xeon).", "pydefect, finite-size charge corrections, 10 runs: 2 to 3 s each on 4 vCPUs (AMD EPYC), summing to 26 s.", "Its runs, timed or not, include those on the perfect crystal, and the semilocal search for the defect's structures."]}}